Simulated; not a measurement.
{"formula": "Ta5Ru6Zn", "space_group": "Cmmm", "property": "optical response and colour of a metal", "method": {"name": "r²SCAN", "program": "dft", "known_error": "In our tests on 21 metals, its reflectance near 633 nm missed the measured one by 4 percentage points in the median, but by 19 to 28 in copper, TiN and AuAl₂, and in an earlier test by 38 in VN."}, "notes": ["The spectrum is that of independent particles, without local fields or spin–orbit coupling. The free electrons' damping isn't calculated, but taken as 0.1 eV. The transitions between bands are smeared by 0.1 eV, and their lifetimes, which would smooth peaks and dips, are left out.", "A reflectance is a flat surface's at normal incidence, and the colour is that of its mirror reflection in daylight. They and ε are means over polarisations. The film is free-standing and has that mean ε, and the sunlight is AM1.5G. The sphere is far smaller than the wavelength, and a value for a range is a mean over photon energy. The dip is the lowest clear local minimum from 390 to 750 nm, and its place is only rough.", "The lowest plasmon is taken as the first energy at which ε₁ rises through zero with an ε₂ under 2, or under 5 if that zero is sharp. The strongest peak of energy loss can lie far higher. Over 8 eV ε₁ often grazes zero, so the plasmon can be many eV wide, and another zero could have counted. Its energy hasn't been tested against measurement."], "values": {"unscreened_plasma_energy_of_free_electrons_eV": 3.73, "least_unscreened_plasma_energy_over_polarisations_eV": 3.29, "polarisation_of_plasmon_and_onset": "along c", "lowest_plasmon_eV": 17.06, "interband_onset_eV": null, "reflectance_percent": {"450 nm": 56, "550 nm": 52, "633 nm": 51, "650 nm": 51}, "permittivity_at_633_nm": {"ε1": 13, "ε2": 22}, "dip_in_reflectance": {"wavelength_nm": 620, "reflectance_percent": 51}, "interband_ε2": {"0.5 eV": 52, "0.75 eV": 37, "1 eV": 29, "1.25 eV": 23, "1.5 eV": 22, "2 eV": 22, "3 eV": 29, "5 eV": 16}, "colour_CIELAB": {"L*": 77, "a*": 1, "b*": -4, "C*": 4}, "sunlight_absorbed_by_an_opaque_piece_percent": 45, "daylight_through_a_10_nm_film_percent": 17, "width_of_hyperbolic_range_eV": 0.0, "absorption_of_a_small_sphere_in_water_um2_per_um3": {"400 to 700 nm": 7.3, "700 to 1350 nm": 4.5}, "mean_interband_ε2_from_800_to_2500_nm": 31}, "structure": {"cell": {"a": 4.366, "b": 13.1, "c": 6.41}, "sites": [["Ta", "2a", 0, 0, 0], ["Ta", "4i", 0, 0.3328, 0], ["Ta", "4j", 0, 0.339, 0.5], ["Ru", "4l", 0, 0.5, 0.2525], ["Ru", "8n", 0, 0.168, 0.2578], ["Zn", "2d", 0, 0, 0.5]], "relaxed_in": "r²SCAN", "starting_structure": "a calculated one from the Alexandria database"}, "ground_state": {"method": "r²SCAN", "program": "dft", "energy_above_hull_meV_per_atom": 31, "magnetic_order": "none"}, "notes_on_the_results": {"notes": ["The free electrons' plasma energy is 3.73 eV (3.5 along a, 3.3 along b and 4.3 along c). The plasmon is given for light polarised along c, where the crystal conducts best. That polarisation's ε₁ first rises through zero at 1.10 eV, but with an ε₂ of 27 that is too damped to count as a plasmon. The lowest zero that is sharp, or has little loss, is the plasmon at 17.06 eV.", "Up to 8 eV, the mean ε₂ of the transitions between bands has a local peak of 30 at 2.8 eV. For light polarised along c, the ε₂ of the transitions between bands is already over 1 at 0.3 eV, the lowest energy that is looked at, so no onset is given. A clear window, in which it stays under 1 just above the plasmon, is looked for only where the plasmon lies under 5 eV.", "At 633 nm, depending on the polarisation, it reflects 51% along a, 53% along b and 49% along c, a contrast of 4 points.", "The absorption of a small sphere of it in water has no strong, clear peak between 0.5 and 5 eV, but rises to 34 μm² per μm³ by 5 eV. The sphere's plasmon needs ε₁ near −3.5 and a small ε₂.", "From 3.25 eV to 3.92 eV, ε₁ is negative for one polarisation and positive for another, and that is the widest of several such stretches. But to count as hyperbolic it has to be larger in size than ε₂ in both, and no such range is 0.05 eV wide. Within that stretch it comes nearest at 3.39 eV, where ε is −2.4 + 24i along a, 0.62 + 25i along b and 2.5 + 26i along c."]}, "run_times": {"this_property": ["r²SCAN single point with independent-particle optics (12 atoms, 320 k-points, 80-point k-mesh for the optics, 200 bands, k·p interpolation between the k-points): 2.5 min on 4 vCPUs (AMD EPYC)."]}}